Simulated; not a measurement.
{"material": "a (110) superlattice of rock-salt MgO and ZnO, with 3 and 1 planes of cations in turn, stress-free", "wanted": "its permittivity, soft modes and gap, as a capacitor's dielectric", "series": ["a (110) superlattice of rock-salt MgO and another oxide, with 3 and 1 planes of cations in turn, stress-free: that oxide changes", "a (hkl) superlattice of rock-salt MgO and ZnO, with 3 and 1 planes of cations in turn, stress-free: the layers' plane changes", "a (110) superlattice of rock-salt MgO and ZnO, stress-free: the number of planes of each changes"], "method": "Plane-wave PAW DFT in VASP 6.6.1 (a patched build, r10), at 0 K and without spin, in a neutral periodic cell, Mg₆Zn₂O₈. It has a cutoff of 600 eV, mostly the GW potentials, a correction for Pulay stress, and 24 k-points, moved a quarter of a step off Γ. The learned potential PET-MAD searched for distortions from 34 shaken starts, and PBEsol relaxed its lowest minimum. Each functional relaxed the atoms and the lattice itself, and went on downhill wherever a vibration at Γ was unstable, alone or with a strain, whose stiffness was taken from the learned potential. So only distortions with this cell's period were tried. Force constants are by central differences: along all 45 directions in PBEsol, and along the soft and polar ones (5 in r²SCAN+rVV10 and 5 in the LDA) in the others, with PBEsol's between the rest. Optical permittivities and Born charges are by perturbation theory, which VASP doesn't have for meta-GGAs. So each permittivity that is labelled r²SCAN+rVV10 has that functional's structure and forces, but PBEsol's optical part and Born charges on that structure. For fields of 1 MV/cm, the atoms are relaxed at fixed strain under the field's forces on their zero-field Born charges, with the symmetry that the field leaves. Gaps are on a finer mesh through Γ. A hybrid's is for the r²SCAN+rVV10 structure, as PBEsol's gap there plus the hybrid's change from it on a coarse mesh. The dielectric-dependent hybrid is PBE0 with its share of exact exchange set to 1 over PBEsol's mean optical permittivity there. In r²SCAN+rVV10 the force on an atom of Zn has a numerical ripple as it crosses the real-space grid. That was measured by sliding the whole crystal rigidly, at one k-point, and taken off the force constants, though some of it remains in the structure and in the values in a field. ", "definitions": "Permittivities are relative and at fixed strain, for one domain with classical ions at 0 K, and have no part from moving walls, hopping defects or carriers. a, b and c are the conventional axes of the ideal rock-salt structure, as this cell deforms them. Where it shears them, values along a, b and c are along the three perpendicular directions that lie nearest to them. A mean is a third of the trace. A numerical range is for every force constant being 0.1 eV/Å² stiffer or softer, and a permittivity is given as over a value where a direction that carries a dipole is too flat to resolve. The permittivity between two fields is the change in electric displacement over the change in field, each applied to the relaxed cell. An axis's soft mode is the lowest transverse vibration that gives at least a tenth of the ions' permittivity along it, or else the one that gives most. Where several give about a tenth, a slight change in the forces can change which that is. A negative frequency is an imaginary one. A polar distortion is one that allows a polarisation which the ions on their ideal sites wouldn't, and may be only a dopant's off-centring. Shifts are from the nearest ideal sites, less the anions' mean shift. Their polarisation has no part from the electrons, and includes that of the atoms that move around a dopant or vacancy, which isn't ferroelectricity. Space groups hold within 0.012 Å, and coordinations are Hoppe's effective ones. A cell's framework is the bonds of the cations on Mg's sites, up to 1.3 times each one's mean length. The cell counts as its phase while it keeps most of the ideal framework's bonds, gains few others, and keeps roughly its shape, so it may be tilted, distorted, or rebuilt around a dopant.", "known_errors": ["Against measurements, where the first method is judged by marks that were set beforehand. In these checks alone, a cell with any polar distortion counts as having a 1/ε of 0, since none of the measured crystals is ferroelectric.", "1/ε of rock-salt oxides at room temperature, in r²SCAN+rVV10, PBEsol and the LDA: 4 values are off by a mean 20%, 32% and 29%, or with signs −18%, −32% and −27% (mark 20%). That passes.", "1/ε between undoped oxides or their axes, in r²SCAN+rVV10, PBEsol and the LDA: 20 changes are off by 23%, 24% and 26% of their mean size (mark 50%); the sign is right in 20, 20 and 20 of 20 (mark 80%). That passes. Scored again afterwards, with each polar cell's own permittivity: 20 changes are off by 24%, 26% and 26% of their mean size; the sign is right in 20, 19 and 20 of 20.", "The permittivity in a field has no check against measurements for such oxides.", "Undoped oxides' soft modes at room temperature, in r²SCAN+rVV10, PBEsol and the LDA: 11 values are off by a mean 17%, 27% and 15%, or with signs −14%, −27% and −9% (mark 15%). That misses.", "Undoped oxides' lattice constants at room temperature, in r²SCAN+rVV10, PBEsol and the LDA: 12 values are off by a mean 0.2%, 0.3% and 1.2%, or with signs −0.2%, −0.3% and −1.2% (mark 0.5%). That passes.", "Undoped oxides' optical permittivity, which for the first method is PBEsol's on its structure, in r²SCAN+rVV10, PBEsol and the LDA: 7 values are off by a mean 15%, 16% and 15%, or with signs 15%, 16% and 15% (mark 10%). That misses.", "Undoped oxides' gaps, mostly optical ones, in HSE06, the dielectric-dependent hybrid, r²SCAN+rVV10, PBEsol and the LDA: 18 values are off by a mean 8%, 6%, 29%, 42% and 40%, or with signs −2.6%, 3.0%, −29%, −42% and −40% (mark 10%); 11 changes are off by 38%, 20%, 38%, 48% and 43% of their mean size (mark 50%); the sign is right in 10, 11, 10, 9 and 10 of 11 (mark 80%). That passes.", "No superlattice has a check against measurements.", "Measured films of about Mg₁₃Be₃O₁₆ have a permittivity of 18 (Lee and others), nearly twice MgO's, which this method misses: r²SCAN+rVV10 gives about 9.6, against MgO's 9.5.", "A finer k-mesh moved a soft mode's force constant by up to 0.1 eV/Å² in rutile, anatase and SrTiO₃, which is about 3% of a permittivity of 100, and 30% of one of 1,000. Equivalent axes can differ by as much. Four cases were repeated whole on finer meshes, which moved their gaps by under 1%.", "In the first 63 repeats in Quantum ESPRESSO, with other potentials, PBEsol's 1/ε differed by a median 3%. Soft crystals differed more: KTaO₃'s permittivity was about 330 here and 2,500 there, and BaO's 109 and 75.", "The learned potential slightly favours polar forms. Of the first 135 cells that were searched again from another seed, two ended lower, by 1 and 4 meV per formula unit. "], "static_permittivity_normal_to_the_layers": {"r²SCAN+rVV10": 11.4, "PBEsol": 12.3, "LDA": 11.5}, "static_permittivity_along_a_b_c": {"r²SCAN+rVV10": [11.9, 11.9, 11.7], "PBEsol": [13.0, 13.0, 12.7], "LDA": [12.0, 12.0, 11.8]}, "mean_static_permittivity": {"r²SCAN+rVV10": 11.8, "PBEsol": 12.9, "LDA": 12.0}, "principal_static_permittivities": {"r²SCAN+rVV10": [11.4, 11.7, 12.4], "PBEsol": [12.3, 12.7, 13.7], "LDA": [11.5, 11.8, 12.6]}, "optical_permittivity_along_a_b_c": {"PBEsol on the r²SCAN+rVV10 structure": [3.58, 3.58, 3.68], "PBEsol": [3.6, 3.6, 3.7], "LDA": [3.51, 3.51, 3.6]}, "normal to the layers": {"static_permittivity's_numerical_range": {"r²SCAN+rVV10": [11.3, 11.5], "PBEsol": [12.2, 12.4], "LDA": [11.4, 11.5]}, "permittivity_between_fields_of_±1_MV_per_cm": {"r²SCAN+rVV10": 11.3, "PBEsol": 12.3, "LDA": 11.5}, "polarisation_gained_in_each_field_uC_per_cm2": {"r²SCAN+rVV10": [0.92, 0.92], "PBEsol": [1.0, 1.0], "LDA": [0.93, 0.93]}, "energy_stored_in_each_field_J_per_cm3": {"r²SCAN+rVV10": [0.45, 0.45], "PBEsol": [0.5, 0.5], "LDA": [0.46, 0.46]}}, "soft_mode_along_a_b_c_per_cm": {"r²SCAN+rVV10": [159, 159, 213], "PBEsol": [146, 146, 201], "LDA": [154, 154, 208]}, "its_share_of_the_ions'_permittivity": {"r²SCAN+rVV10": [0.12, 0.12, 0.12], "PBEsol": [0.13, 0.13, 0.13], "LDA": [0.13, 0.13, 0.12]}, "the_cell's_lowest_and_highest_optical_vibration_per_cm": {"PBEsol": [146, 566]}, "gap_eV": {"r²SCAN+rVV10": 3.8, "PBEsol": 2.94, "LDA": 3.22, "HSE06": 4.97, "dielectric-dependent hybrid": 6.0}, "dielectric-dependent_hybrid's_share_of_exact_exchange": 0.277, "space_group": {"r²SCAN+rVV10": "Pmmm", "PBEsol": "Pmmm", "LDA": "Pmmm"}, "a_b_c_A": {"r²SCAN+rVV10": [4.208, 4.208, 4.204], "PBEsol": [4.226, 4.226, 4.223], "LDA": [4.177, 4.177, 4.174]}, "angles_deg": {"r²SCAN+rVV10": [90.0, 90.0, 90.1], "PBEsol": [90.0, 90.0, 90.1], "LDA": [90.0, 90.0, 90.1]}, "volume_per_formula_unit_A3": {"r²SCAN+rVV10": 18.61, "PBEsol": 18.86, "LDA": 18.21}, "mean_polar_shift_of_Mg_along_a_b_c_A": {"r²SCAN+rVV10": [0.0, 0.0, 0.0], "PBEsol": [0.0, 0.0, 0.0], "LDA": [0.0, 0.0, 0.0]}, "what_explains_them_in_r²SCAN+rVV10": {"by_element": {"Mg": {"mean_bond_A": 2.098, "shortest_bond_A": 2.079, "coordination": 6.0, "largest_shift_A": 0.0, "mean_PBEsol_born_charge_along_a_b_c_e": [2.02, 2.02, 1.98]}, "Zn": {"mean_bond_A": 2.119, "shortest_bond_A": 2.102, "coordination": 6.0, "largest_shift_A": 0.0, "mean_PBEsol_born_charge_along_a_b_c_e": [2.18, 2.18, 2.35]}, "O": {"largest_shift_A": 0.04, "mean_PBEsol_born_charge_along_a_b_c_e": [-2.06, -2.06, -2.07]}}, "framework's_bonds": {"ideal": 48, "lost": 0, "new": 0}, "valence_edge": {"over_the_mean_potential_at_the_oxygen_cores_eV": 122.2, "elements'_shares": {"O": 0.7, "Zn": 0.29}}, "conduction_edge": {"over_the_mean_potential_at_the_oxygen_cores_eV": 125.99, "elements'_shares": {"O": 0.44, "Zn": 0.37, "Mg": 0.19}}}, "changes": {"from": "rock-salt MgO, stress-free", "1000 over the mean static permittivity": {"r²SCAN+rVV10": -21.1, "PBEsol": -21.5, "LDA": -22.8, "methods_agree_on_the_sign": "yes"}, "the gap, in eV": {"r²SCAN+rVV10": -1.95, "PBEsol": -1.71, "LDA": -1.82, "HSE06": -1.69, "dielectric-dependent hybrid": -2.11, "methods_agree_on_the_sign": "yes"}}, "r²SCAN+rVV10_structure": {"cell_A": [[0.0, 0.0, 4.204], [4.205, 4.205, 0.0], [-4.21, 4.21, 0.0]], "fractional_positions": {"Mg": "0.0000 0.0001 0.5000; 0.5000 0.2500 0.7500; 0.0000 0.0001 0.0000; 0.5000 0.2500 0.2500; 0.0000 0.4999 0.0000; 0.0000 0.4999 0.5000", "Zn": "0.5000 0.7500 0.7500; 0.5000 0.7500 0.2500", "O": "0.5000 0.0059 0.5000; 0.0000 0.2500 0.7500; 0.5000 0.4941 0.0000; 0.0000 0.2500 0.2500; 0.5000 0.0059 0.0000; 0.0000 0.7500 0.2500; 0.0000 0.7500 0.7500; 0.5000 0.4941 0.5000"}}, "run_times": ["a search with the learned potential PET-MAD, 3 runs (8 to 16 atoms): 26 to 58 s each on 16 vCPUs (AMD EPYC).", "PBEsol relaxation in VASP, 6 runs (8 to 16 atoms): 9 to 76 s each on 16 vCPUs (AMD EPYC, Intel Xeon).", "PBEsol forces on displaced atoms in VASP, 2 runs (16 atoms): 86 to 488 s each on 16 vCPUs (AMD EPYC).", "r²SCAN+rVV10 relaxation in VASP, 3 runs (8 to 16 atoms): 81 to 565 s each on 16 vCPUs (AMD EPYC, Intel Xeon).", "PBEsol permittivity and Born charges by perturbation theory in VASP, 3 runs (16 atoms): 111 to 224 s each on 16 vCPUs (AMD EPYC, Intel Xeon).", "r²SCAN+rVV10 forces on displaced atoms in VASP, 3 runs (16 atoms): 383 to 551 s each on 16 vCPUs (AMD EPYC, Intel Xeon).", "r²SCAN+rVV10 forces on a crystal that slides across the grid in VASP (16 atoms): 179 s on 16 vCPUs (AMD EPYC).", "r²SCAN+rVV10 relaxation under constant forces in VASP (16 atoms): 605 s on 16 vCPUs (Intel Xeon).", "r²SCAN+rVV10 levels on a fine mesh in VASP (16 atoms): 200 s on 16 vCPUs (Intel Xeon).", "PBEsol relaxation under constant forces in VASP (16 atoms): 47 s on 16 vCPUs (Intel Xeon).", "PBEsol levels on a fine mesh in VASP, 4 runs (8 to 16 atoms): 38 to 101 s each on 16 vCPUs (AMD EPYC, Intel Xeon).", "LDA relaxation in VASP, 3 runs (8 to 16 atoms): 22 to 81 s each on 16 vCPUs (AMD EPYC, Intel Xeon).", "LDA forces on displaced atoms in VASP, 2 runs (16 atoms): 42 to 137 s each on 16 vCPUs (AMD EPYC, Intel Xeon).", "LDA permittivity and Born charges by perturbation theory in VASP (16 atoms): 151 s on 16 vCPUs (Intel Xeon).", "LDA relaxation under constant forces in VASP (16 atoms): 59 s on 16 vCPUs (Intel Xeon).", "LDA levels on a fine mesh in VASP (16 atoms): 56 s on 16 vCPUs (Intel Xeon).", "HSE06 single point in VASP, 3 runs (8 to 16 atoms): 93 to 140 s each on 32 vCPUs (AMD EPYC, Intel Xeon).", "dielectric-dependent hybrid single point in VASP (16 atoms): 130 s on 32 vCPUs (AMD EPYC)."]}